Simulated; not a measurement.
{"molecule": "CH2CN", "what": "The cross section and rate for the ionisation of cyanomethyl radical by electrons, with its polarisability, in the gas", "formula": "C2H2N", "smiles": "[CH2]C#N", "about": "Each species is calculated as one molecule in vacuum, in its lowest form found. Molecules are chosen to fill series, and some have never been made.", "series": ["The ions of the methyl radicals CH2X, in the gas"], "method": {"structure": "The lowest form found of the neutral, a doublet, from starts that the learned potential OrbMol-v2 proposed. It was relaxed in ωB97X-D3(BJ), in PySCF.", "cross_section": "The binary-encounter-Bethe (BEB) model of Kim and Rudd (Phys. Rev. A 50, 3954), a formula with no fitted constant, on the binding and kinetic energies of Hartree–Fock orbitals from PySCF 2.15.1. Those are in def2-TZVP. The level with the largest share (100%) of the orbital that ωB97X-D3(BJ)'s ion lacks is moved to ωB97M-V's vertical ionisation energy, as is any that lies above that, and the others keep Hartree–Fock's energies, which are often too deep. The rates depend strongly on those levels, so they're rougher than the peak. It's the total over all the ions that a collision gives, but leaves out excitation followed by autoionisation. Orbitals of like energies are listed together.", "on_G₀W₀'s_levels": "The same sum, on ωB97X-D3(BJ)'s orbitals in that basis, with their binding energies from PySCF's G₀W₀ (density-fitted, by analytic continuation), and with no level moved. Each estimates a band of the photoelectron spectrum, without spin–orbit coupling, though beyond about 20 eV a real band often breaks up into satellites. Levels that DFT puts deeper than 40 eV only keep DFT's energies, and are marked so. A level's make-up is Löwdin's, in the free atoms' orbitals. Each spin has levels of its own, which only roughly stand for the ion's multiplets.", "dipole_and_polarisability": "ωB97M-V without its VV10 term, in PySCF, with all electrons in x2c-TZVPPall and diffuse functions. The polarisability is the electronic part alone, from the dipole in small static fields."}, "checks_against_measurements": ["On 13 measured peak cross sections of main-group molecules (etchants, CO2 and halides of Si, Ga, Ge and Sn), BEB on Hartree–Fock's levels is off by a mean of 1.54 Å² (20.6%), and it misses the limits that were set beforehand (20% in values, 50% in their differences, and 85% of those with the right sign). Its mean signed error is -9.8%, and its largest is 3.71 Å². Its differences between related molecules are 38% off, and 10 of the 11 that are clearly not zero have the right sign. On those 13, BEB on G₀W₀'s levels is off by 22.7%, and misses the limits too. On 7 more (alcohols, oxides of nitrogen and C2H2), which are too few to judge, the two are off by 12.5% and 20.6%, or 16.1% and 19.5% with a rough value for SiMe4.", "The rates, and the cross sections away from the peak, aren't checked.", "On 240 measured photoelectron bands up to 20 eV, of 50 small closed-shell molecules with no metal (matched in order), G₀W₀ is off by a mean of 0.24 eV (1.6%) and at most 1.0 eV, which passes the limit of 3% that was set beforehand. On 58 measured first bands of closed shells, many with heavy atoms, G₀W₀ is off by a mean of 0.15 eV (1.3%) and at most 0.5 eV, which passes the limit of 3% that was set beforehand. Radicals' aren't checked.", "On 16 measured polarisabilities (of hydrides, halides, three metallocenes and OsO4), ωB97M-V is off by a mean of 0.31 Å³ (3.6%), which passes the limit of 6% that was set beforehand, as do its trends. It had no case like this one, so this counts as unchecked."], "vertical_ionisation_energy_eV": {"ωB97M-V": 10.21, "PBE0-D3(BJ)": 10.4, "r²SCAN-D4": 10.46, "B2GP-PLYP-D3(BJ)": 10.19, "CCSD(T)": 10.25}, "Hartree–Fock_orbitals_[binding_eV,kinetic_eV,electrons]": [[11.5, 37.5, 1, "moved to the ionisation energy"], [12.6, 35.8, 1], [13.2, 32.1, 1], [13.4, 39.8, 1], [15.0, 53.0, 1], [15.4, 36.7, 1], [16.1, 54.3, 1], [17.8, 27.0, 2], [19.4, 38.4, 2], [26.8, 42.3, 1], [28.7, 42.0, 1], [33.0, 58.5, 1], [34.1, 61.4, 1], [307.1, 435.8, 4], [424.1, 602.1, 2]], "BEB_cross_section_Å²": {"12 eV": 0.104, "15 eV": 0.467, "20 eV": 1.48, "30 eV": 3.26, "50 eV": 4.9, "70 eV": 5.35, "100 eV": 5.33, "200 eV": 4.36, "500 eV": 2.61, "1000 eV": 1.6}, "its_peak": {"eV": 82, "Å²": 5.4}, "BEB_rate_coefficient_for_Maxwellian_electrons_m³_per_s": {"kT = 2 eV": {"value": 7.5e-17, "with_the_methods'_highest_and_lowest_ionisation_energies": [6.8e-17, 7.5e-17]}, "kT = 3 eV": {"value": 7.1e-16, "with_the_methods'_highest_and_lowest_ionisation_energies": [6.7e-16, 7.1e-16]}, "kT = 5 eV": {"value": 5.4e-15, "with_the_methods'_highest_and_lowest_ionisation_energies": [5.2e-15, 5.4e-15]}, "kT = 10 eV": {"value": 3.2e-14, "with_the_methods'_highest_and_lowest_ionisation_energies": [3.1e-14, 3.2e-14]}}, "on_G₀W₀'s_levels": {"G₀W₀_levels_[binding_eV,kinetic_eV,electrons,make-up]": [[10.4, 38.8, 1, "65% C 2p, 34% N 2p"], [12.8, 39.3, 2, "51% N 2p, 39% C 2p"], [13.1, 34.5, 1, "62% C 2p, 34% N 2p"], [13.5, 54.6, 1, "65% N 2p, 27% N 2s"], [13.9, 55.2, 1, "65% N 2p, 26% N 2s"], [14.2, 35.4, 1, "60% C 2p, 35% N 2p"], [17.0, 27.6, 2, "64% C 2p, 29% H 1s"], [18.2, 38.8, 2, "55% C 2p, 23% H 1s"], [24.4, 43.4, 1, "45% C 2s, 31% C 2p"], [25.3, 43.7, 1, "48% C 2s, 29% C 2p"], [28.7, 60.7, 2, "42% N 2s, 32% C 2s"], [281.2, 435.3, 4, "99% C 1s", "DFT's"], [392.6, 601.4, 2, "100% N 1s", "DFT's"]], "BEB_cross_section_Å²": {"12 eV": 0.0898, "15 eV": 0.534, "20 eV": 1.72, "30 eV": 3.64, "50 eV": 5.38, "70 eV": 5.83, "100 eV": 5.78, "200 eV": 4.7, "500 eV": 2.8, "1000 eV": 1.71}, "its_peak": {"eV": 80, "Å²": 5.87}, "BEB_rate_coefficient_for_Maxwellian_electrons_m³_per_s": {"kT = 2 eV": 7.8e-17, "kT = 3 eV": 7.8e-16, "kT = 5 eV": 6e-15, "kT = 10 eV": 3.6e-14}, "agreement": "Its first level, at 10.36 eV, is 1% above ωB97M-V's vertical ionisation energy. Its peak is 9% above that on Hartree–Fock's levels, and its rate at kT = 3 eV is 10% above theirs."}, "in_ωB97M-V": {"dipole_moment_D": 3.54, "mean_polarisability_Å³": 4.53}, "atoms_in_ωB97X-D3(BJ)_Å": "C 0.000 0.000 0.000; C 1.376 0.082 0.136; N 2.531 0.152 0.250; H -0.505 -0.936 0.193; H -0.564 0.872 -0.299", "run_times": ["ωB97X-D3(BJ) relaxations of a neutral species, with its vibrations, and its single points in four functionals and with spin–orbit coupling, and its ions at that structure, its Hartree–Fock orbitals and its dipole in small fields, in PySCF (5 atoms): 161 s on 4 vCPUs (AMD EPYC).", "ωB97X-D3(BJ) single points of a neutral and its cation, with the neutral's Hartree–Fock orbitals and G0W0 levels, in PySCF (5 atoms): 14 s on 4 vCPUs (AMD EPYC)."]}